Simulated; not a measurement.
{"formula": "CrTa2F12", "space_group": "P-1", "property": "band gap and magnetic moments under pressure", "method": {"name": "r²SCAN+U+rVV10 (U = 1 eV on Cr), from cells of slightly less and more volume with the shape and atoms relaxed, at 0 K", "program": "dft", "known_error": "In our tests of r²SCAN on nine mostly stiff crystals without moments, the gap's dE/d ln V was on average 1.0 eV from the measured one and its dE/dP 7 meV per GPa, though a soft crystal's error per GPa can be many times that, and those tests say nothing of a magnet's slopes."}, "notes": ["Its molecules, chains or layers are only weakly bound to one another, so the modulus, and any slope per GPa, is rough.", "The slopes leave out spin–orbit coupling, which can change them.", "The remaining notes are on the crystal's structure and ground state.", "In our tests on five chlorides and bromides, the gap in r²SCAN with a U was up to 1.5 eV too narrow. We have tested no fluoride, whose gap may be several eV too narrow.", "r²SCAN+U+rVV10 can choose the wrong magnetic order, or give one to a crystal that really has none."], "caution": "The crystal's structure or ground state is in some doubt; see the notes after the results.", "structure": {"cell": {"a": 4.976, "b": 5.408, "c": 8.774, "alpha": 75.84, "beta": 87.84, "gamma": 63.07}, "sites": [["Cr", "1a", 0, 0, 0], ["Ta", "2i", 0.2239, 0.5175, 0.7232], ["F", "2i", 0.1891, 0.2595, 0.9237], ["F", "2i", 0.191, 0.2542, 0.2793], ["F", "2i", 0.1922, 0.2688, 0.6215], ["F", "2i", 0.2532, 0.7405, 0.8675], ["F", "2i", 0.2884, 0.746, 0.5475], ["F", "2i", 0.3514, 0.7116, 0.2144]], "relaxed_in": "r²SCAN+U+rVV10 (U = 1 eV on Cr)", "starting_structure": "a guess, made by putting other elements into another crystal's structure, and relaxing or resizing it with learned potentials"}, "values": {"gap_slope_with_pressure_meV_per_GPa": -119, "gap_slope_with_log_volume_eV": 2.55, "least_direct_gap_slope_with_log_volume_eV": 2.58, "log_moment_slope_with_log_volume": 0.01, "hydrostatic_bulk_modulus_GPa": 21.5}, "ground_state": {"method": "r²SCAN+U+rVV10", "program": "dft", "energy_above_hull_meV_per_atom": 0, "band_gap_eV": 1.91, "band_gap_with_spin_orbit_eV": 1.88, "magnetic_order": "ferromagnetic", "kind_of_order_is_decided_in_this_method": false}, "notes_on_the_results": {"notes": ["With 2% less and more volume (steps of 0.02 in ln V), and the shape and atoms relaxed, in the same magnetic order, the pressure changes by +0.47 and −0.39 GPa, which is a bulk modulus of 21.5 GPa. Each 1% of volume changes a by 0.48%, b by 0.25% and c by 0.32%, and the angles too.", "The r²SCAN+U+rVV10 gap changes by −53 meV when squeezed and by +49 meV when stretched, so dE/d ln V is 2.55 eV and dE/dP is −118.9 meV per GPa.", "The least direct gap changes by −53 meV when squeezed and by +50 meV when stretched, so its dE/d ln V is 2.58 eV and its dE/dP is −120.1 meV per GPa.", "The integral of the spin density's size, which is 0.27 μB per atom, changes by −0.01% when squeezed and by +0.01% when stretched, so d ln m/d ln V is 0.01. The net moment doesn't change.", "The remaining notes are on the crystal's structure and ground state.", "The lowest calculated mixture of competing phases rests on the fitted energy of Cr, with which that metal's compounds are usually off by 0.1 eV for each of its atoms, and seldom by over 0.3. Alloys and other metal-rich compounds of Cr are left out in r²SCAN+U+rVV10, and one of them might lower the mixture.", "The magnetic order is undecided, since the lowest states are too close to rank with confidence."]}, "run_times": {"this_property": ["r²SCAN+U+rVV10 relaxation in a fixed cell, 11 runs (15 atoms, 216 k-points, spin-polarised): from 28 s (1 step) to 1.8 min (7 steps) on 16 vCPUs (AMD EPYC), summing to 13 min.", "r²SCAN+U+rVV10 single point with band energies, 3 runs (15 atoms, 216 k-points, bands at 93 k-points, spin-polarised): 27 to 38 s each on 16 vCPUs (AMD EPYC), summing to 1.7 min.", "Together these used 4.0 vCPU-hours."]}}